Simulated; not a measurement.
{"formula": "ZrMo2O8", "space_group": "C2/m", "property": "band gap's change with temperature", "method": {"name": "the non-adiabatic theory of Allen, Heine and Cardona, with r²SCAN's electrons and harmonic phonons from displaced atoms in a supercell", "program": "VASP 6.6.1, with our DFT code for the Born charges and the electronic permittivity; UPET 0.3.1 for the learned potentials; phonopy 4.13.0 to test the phonons; and our own scripts for the force constants, the longest polar waves and Fröhlich's estimate", "known_error": "In our tests on tetrahedral group IV, III–V and II–VI semiconductors, 12 slopes near 300 K were typically 12% off measurement, mostly too gentle, and 15 zero-point shifts 40% off (most against the values in Miglio et al., arXiv:2011.12765), mostly too large in size, but other crystals may err far more: in LiH the method missed nearly all of the gap's measured fall from 0 to 300 K."}, "notes": ["Each shift, and each change of the cell, is from the static crystal, whose atoms are at rest. A band edge's shift is positive upward in energy. The edges' wave vectors are the ground state's, and a real or warm crystal may order its valleys otherwise. Excitons, spin–orbit coupling and the phonons' anharmonicity are left out.", "The phonons were calculated in one supercell, of 88 atoms and with one wave vector for its electrons, and interpolated to a mesh of 14×14×16, with a correction for longer polar waves.", "A broadening of the levels by 20 meV leaves the polar phonons' part of the slope unsure by about 20%, and usually too steep.", "The vibrations are calculated without rVV10, in the cell that was relaxed with it.", "Fröhlich's binding, αħω, is what the field of the polar phonons alone would give a carrier at its band edge, and is only for comparison. Its mass is the square of the mean of √m over directions and over the edge's bands, a polar phonon's energy from the edge.", "A band edge's k is in the reciprocal vectors of the cell that is given.", "The remaining notes are on the crystal's structure and ground state.", "In a wide-gap oxide of Ti, V, Nb, Ta, Mo or W, the gap in r²SCAN+rVV10 is typically 0 to 15% below the measured edge of absorption, by our tests."], "caution": "Some of these results are doubtful; see the notes after them.", "structure": {"cell": {"a": 9.713, "b": 6.024, "c": 5.384, "beta": 94.35}, "sites": [["Zr", "2a", 0, 0, 0], ["Mo", "4i", 0.3452, 0, 0.3171], ["O", "4i", 0.1612, 0, 0.2839], ["O", "4i", 0.3882, 0, 0.6324], ["O", "8j", 0.107, 0.2446, 0.8243]], "relaxed_in": "r²SCAN+rVV10", "starting_structure": "a calculated one from the Materials Project"}, "values": {"slope_at_300_K_meV_per_K": null, "zero_point_shift_meV": null, "shift_at_300_K_meV": null, "change_from_0_to_300_K_meV": null, "band_gap_at_300_K_in_r²SCAN+rVV10_eV": null, "by_vibrations_at_a_fixed_lattice": {"slope_at_300_K_meV_per_K": -0.68, "zero_point_shift_meV": -518, "shift_at_300_K_meV": -637}, "valence_edge_at_a_fixed_lattice": {"at": "a point near k = (0, 0.25, 0)", "slope_at_300_K_meV_per_K": 0.53, "zero_point_shift_meV": 326, "shift_at_300_K_meV": 423}, "conduction_edge_at_a_fixed_lattice": {"at": "the zone-boundary point k = (0, 0, 0.5)", "slope_at_300_K_meV_per_K": -0.15, "zero_point_shift_meV": -192, "shift_at_300_K_meV": -214}, "frohlich_coupling": {"hole": 4.1, "electron": 2.8}, "frohlich_binding_meV": {"hole": 288, "electron": 191}, "frohlich_mass_m_e": {"hole": 2.6, "electron": 1.2}, "mean_electronic_permittivity": 4.2, "mean_static_permittivity": 16.5, "mean_polar_phonon_meV": 70, "mean_phonon_meV": 48, "rms_displacement_along_one_axis_pm": {"O": {"0 K": 6.5, "300 K": 11.7}, "Zr": {"0 K": 3.7, "300 K": 9.1}, "Mo": {"0 K": 3.6, "300 K": 8.7}}}, "ground_state": {"method": "r²SCAN+rVV10", "program": "our DFT code", "energy_above_hull_meV_per_atom": 26, "band_gap_eV": 3.31, "magnetic_order": "none"}, "notes_on_the_results": {"notes": ["The crystal distorts, or has imaginary modes at rest or under a slight strain, in the learned potential PET-OMAD, which relaxes the structure in place of DFT.", "The thermal expansion is left out, since in the learned potential PET-MAD, which relaxes the structure in place of DFT, the crystal's phonons, averaged over its pulls and pushes, have an imaginary mode of 48i cm⁻¹.", "It may be unstable, or turn so under a slight strain, but a potential can also invent such a mode.", "Without the expansion there are no totals, and the values at a fixed lattice aren't those of a real crystal.", "Halving that mesh moves the shifts at 0 and 300 K by 8 and 7 meV, and the slope by 0.00 meV/K.", "In VASP's runs for the vibrations, the gap between the wave vectors of the ground state's edges is 3.29 eV before any shift.", "The remaining notes are on the crystal's structure and ground state.", "The crystal's relaxation moved far from the starting structure.", "The crystal lies 26 meV per atom above another structure of this formula, a measured one (COD 1540280) in space group C2/c."]}, "run_times": {"this_property": ["Our DFT code, r²SCAN single point (11 atoms, 72 k-points): 6 s on 4 vCPUs (Intel Xeon).", "Our DFT code, r²SCAN DFPT permittivity and Born charges with their ground state (11 atoms, 72 k-points, 288-point k-mesh for the field's response in a reduced basis): 52 s on 16 vCPUs (AMD EPYC).", "The learned potential PET-OMAD, relaxation (11 atoms): 9 s on 4 vCPUs (Intel Xeon).", "The learned potential PET-MAD, relaxation, and quasi-harmonic phonons in supercells (11-atom unit cell): 2.2 min on 4 vCPUs (Intel Xeon).", "Our DFT code, r²SCAN+rVV10 single point with band energies, 5 runs (11 atoms, 72 k-points): from 6 s to 8 s (both of those: bands at 10 k-points) on 4 vCPUs (AMD EPYC), summing to 36 s."]}}